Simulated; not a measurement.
{"formula": "KNiIrBr6", "space_group": "P312", "property": "orbital make-up of the electronic states", "method": {"name": "r²SCAN+U+rVV10 (U = 2.4 eV on Ni), with Löwdin's projections of the states", "program": "our DFT code", "known_error": "In our tests on eleven compounds of Cr to Ni, VASP's U, which acts on other orbitals than our DFT code's, gave the d states 1 to 9 points more of the valence edge, in one made the lowest empty state another band's, and moved the d states' centre up by up to 0.4 eV and the anion's p down by up to 0.6 in the five where those were compared, while another choice of orbitals often changes a share by 10 to 60% of itself."}, "notes": ["Our DFT code projects the states on free atoms' orbitals, made orthogonal by Löwdin's method, and our own script averages over energy, so counts and shares are approximate.", "A shell's centre is the mean energy of the middle 80% of its filled states, over all its element's atoms, and its marks are the means around their 10% and 90% points. Its count includes its share of the bonds, so a formally empty shell has one too.", "Energies are from the valence-band top, and states are counted down to −12 eV, or −17 for K 3p and Br 4p. A shell may have gaps between its marks, so its centre is a mean and needn't be a level. Weight in a distant band can pull a mark far out, and the centre too.", "The U lowers the filled states of the shell that it acts on and raises the empty ones, so these figures depend on its size.", "The shares of the highest filled and the lowest empty state are means over any states that are degenerate with them. Those within 0.3 eV can differ, since a flatter band nearby can outweigh that state.", "The rest of the states lies in shells that aren't named, such as most elements' outer s, or in no orbital, as between the atoms. Most metals' empty p shells aren't projected on, so their neighbours' counts and shares take in part of that weight.", "These states are calculated without spin–orbit coupling, which would split Br 4p and Ir 5d.", "The remaining notes are on the crystal's structure and ground state.", "In our tests on five chlorides and bromides, the gap in r²SCAN with a U was up to 1.5 eV too narrow.", "With spin–orbit coupling a gap in r²SCAN+U+rVV10 is usually too narrow, so it needn't be nearer the real one than the gap without.", "r²SCAN+U+rVV10 can choose the wrong magnetic order, or give one to a crystal that really has none."], "caution": "The crystal's structure or ground state is in some doubt; see the notes after the results.", "structure": {"cell": {"a": 6.502, "c": 7.226}, "sites": [["K", "1a", 0, 0, 0], ["Ni", "1d", "1/3", "2/3", 0.5], ["Ir", "1f", "2/3", "1/3", 0.5], ["Br", "6l", 0.3652, 0.0069, 0.3032]], "relaxed_in": "r²SCAN+U+rVV10 (U = 2.4 eV on Ni)", "starting_structure": "a calculated one from the Alexandria database"}, "values": {"filled_shells": {"K 3p": {"electrons_per_atom": 6.0, "centre_eV": -13.07, "lower_mark_eV": -13.1, "upper_mark_eV": -13.0}, "Ni 3d": {"electrons_per_atom": 8.3, "centre_eV": -4.01, "lower_mark_eV": -5.8, "upper_mark_eV": -2.3}, "Ir 5d": {"electrons_per_atom": 7.6, "centre_eV": -2.08, "lower_mark_eV": -4.7, "upper_mark_eV": -0.1}, "Br 4p": {"electrons_per_atom": 5.4, "centre_eV": -2.72, "lower_mark_eV": -4.9, "upper_mark_eV": -0.9}}, "shares_within_0.3_eV_of_the_valence_band_top_percent": {"Ir 5d": 55, "Br 4p": 42, "Ni 3d": 1, "the rest": 2}, "shares_within_0.3_eV_of_the_conduction_band_bottom_percent": {"Ni 3d": 58, "Br 4p": 23, "Ir 5d": 14, "the rest": 5}, "shares_of_the_highest_filled_state_percent": {"Ir 5d": 54, "Br 4p": 44, "Ni 3d": 1, "the rest": 1}, "shares_of_the_lowest_empty_state_percent": {"Ni 3d": 67, "Br 4p": 17, "Ir 5d": 9, "the rest": 7}, "other_spins_edge_below_the_valence_band_top_eV": 0.01, "other_spins_edge_above_the_conduction_band_bottom_eV": 0.2, "top_and_bottom_have_opposite_spins": true}, "ground_state": {"method": "r²SCAN+U+rVV10", "program": "our DFT code", "energy_above_hull_meV_per_atom": 39, "magnetic_order": "ferromagnetic", "kind_of_order_is_decided_in_this_method": false}, "notes_on_the_results": {"notes": ["The highest energy at which K 3p holds most of the states is −13.01 eV, and the next band begins 7.15 eV above that.", "The remaining notes are on the crystal's structure and ground state.", "The magnetic order is undecided, since the lowest states are too close to rank with confidence.", "The gap depends on the order: in r²SCAN+U+rVV10 and on the same k-points, another state, with opposed spins and no net moment, has a gap that is 0.06 eV wider."]}, "run_times": {"this_property": ["Our DFT code, r²SCAN+U+rVV10 single point with density of states (9 atoms, 100 k-points, 800-point k-mesh for the density of states, spin-polarised): 41 s on 16 vCPUs (Intel Xeon)."]}}